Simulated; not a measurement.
{"formula": "Bi2SnO5", "space_group": "Pnma", "property": "point defect", "of": {"defect": "O vacancy", "site": ["O", "4c", 0.3989, 0.25, 0.6717]}, "method": {"name": "r²SCAN supercell at one k-point, searched from several starting structures in PBEsol, corrected for its size, and set against HSE06's band edges", "program": "VASP 6.6.1, with our DFT code for the band edges and the permittivity, and pydefect 0.10.1 for the correction", "known_error": "Seven anion vacancies' levels were 0.6 eV from measured ones on average; formation energies were 0.5 eV off for Schottky and Frenkel pairs, nearly all in halides, and a like calculation of neutral oxygen vacancies was 0.8 eV off."}, "notes": ["The band edges are HSE06's, by our DFT code, 2.6 eV apart. Aligned by the mean electrostatic potential, HSE06's valence-band top lies 0.51 eV below r²SCAN's, and its conduction-band bottom 0.21 eV above r²SCAN's, whose gap is 1.83 eV with the supercell's settings. These values leave out spin–orbit coupling, which narrows the ground state's gap by 0.26 eV. Unless it is said below, a deep level stays put while those edges move, so its depth changes by that edge's shift.", "The remaining notes are on the crystal's structure and ground state.", "The gap in r²SCAN is typically 20 to 30% too narrow, by our tests.", "With spin–orbit coupling a gap in r²SCAN is usually too narrow, so it needn't be nearer the real one than the gap without."], "caution": "Some of these results are doubtful; see the notes after them.", "values": {"stable_charges": null, "transition_levels": null, "formation_energy_with_fermi_level_at_valence_band_top_eV": null, "formation_energy_with_fermi_level_in_mid_gap_eV": null}, "structure": {"cell": {"a": 8.05, "b": 3.823, "c": 15.898}, "sites": [["Bi", "4c", 0.1333, 0.25, 0.079], ["Bi", "4c", 0.1758, 0.25, 0.7461], ["Sn", "4c", 0.0968, 0.25, 0.4261], ["O", "4c", 0.226, 0.25, 0.3159], ["O", "4c", 0.308, 0.25, 0.4972], ["O", "4c", 0.3749, 0.25, 0.1429], ["O", "4c", 0.3989, 0.25, 0.6717], ["O", "4c", 0.4351, 0.25, 0.9577]], "relaxed_in": "r²SCAN", "starting_structure": "a calculated one from the Alexandria database"}, "ground_state": {"method": "r²SCAN", "program": "our DFT code", "energy_above_hull_meV_per_atom": 87, "magnetic_order": "none"}, "notes_on_the_results": {"notes": ["By its imaginary polar vibration the perfect crystal would distort at 0 K, and these numbers are for the undistorted form.", "Charges from +2 to 0 were calculated, in a supercell of 128 atoms whose images lie 11.1 Å apart. There, at one mean-value k-point, away from Γ, VASP relaxed nine defect structures with PBEsol, and then, with r²SCAN, the best at each charge that the defect held. A relaxation stops, often at its first step in the second functional, once it is predicted to gain under 4 meV more in the first or 8 meV in the second, and that gain is counted. One that runs out of steps may have up to 50 meV left. The size correction (after Kumagai and Oba) uses a static permittivity taken as 18 to over 200 by axis. In our DFT code's perturbation theory with r²SCAN a polar vibration is imaginary, at 74i cm⁻¹, so the crystal has no static permittivity of its own, and that vibration is taken as real and very soft. Of three sites it is on the one that is lowest at a charge of +2, by 0.51 and 1.83 eV in PBEsol. Its other charges were started only there, and on another site its levels may differ. Of the five sites that O has, only three were calculated.", "The defect's levels aren't settled, since at a charge of +1 and 0 the whole cell rearranged. Started from the same rearrangement, the perfect supercell falls by 1.87 eV in PBEsol, so at the search's rough settings the crystal itself isn't stable.", "The study goes on without counting those runs of the defect, so none of the numbers below is settled. That leaves no calculated state at a charge of 0, though one there may be stable. It may lie far lower, so any formation energy below may be far too high, and any charge beyond those that were calculated is a guess. Started from the distortion around one of the defect's states, the perfect supercell falls by 1.83 eV in PBEsol, and each state's energy may hold a gain of that kind. As the Fermi level rises through the gap, the defect's charge goes from +2 to +1, then 0. (+2/+1) lies 2.26 eV above the valence-band top and 0.29 eV below the conduction-band bottom: its electron traps itself on a single Bi (one with 5 O neighbours). That comes from the closed shell's own orbital, counted from the band edge, which avoids the self-interaction that spreads such a carrier. This level moves with that edge, so HSE06's shift is no part of its depth. (+1/0) isn't settled: at a charge of 0, a state that holds its electron may be missing. It isn't known whether the defect can turn negative.", "At a charge of +2, its 4 nearest Bi (at first 2.15 to 2.58 Å away) move by up to 0.3 Å outwards. At a charge of +1 the defect has the trapped electron. 54% of its orbital is on one Bi, with 8% on one O nearby. The Bi's 5 bonds to O, of 2.22 to 2.67 Å, change by between −0.16 and +0.59 Å. The Bi moves 0.46 Å relative to those neighbours.", "Formation energy, not settled: −3.46 eV with the Fermi level in mid-gap (−6.02 eV at the valence-band top and −1.21 eV or less at the conduction-band bottom), under the conditions of growth that favour the defect most, with a chemical potential, counted from the element at 0 K, of −2.14 eV for O, in equilibrium with elemental Bi and solid Bi₂O₃ from the Materials Project. Under the conditions that favour it least, it costs 1.04 eV more. Where the energy is below zero, the defect would form until it had moved the Fermi level. These energies put the crystal 87 meV per atom above its competing phases of other formulas, so it is taken as level with them, which narrows the chemical potentials' range or fixes them.", "At a charge of +1 the defect can capture a hole from the valence-band top, which frees 2.26 eV. Its luminescence isn't settled, since its levels aren't, so these numbers are only for information. The atoms then move, by 6.9 amu^½ Å in mass-weighted distance, and give 1.23 eV to phonons, so the emission peaks at 1.03 eV. Of that relaxation, 0.23 eV is the correction for the cell's size, mostly for the ions' polarisation beyond it. The motion and its forces are only those within the cell. By the forces that set off that motion, the phonons' mean energy is 31 meV, and so the Huang–Rhys factor is 39. That makes the band 0.46 eV wide at half its height in the cold, and 0.63 eV at 300 K. The two states' parabolas cross 0.21 eV up, which is the classical barrier to capture without light. Any error in HSE06's gap passes into these energies.", "These further numbers aren't settled. States at a charge of +1 and 0 aren't counted, since the whole cell rearranged. If they are counted, then by r²SCAN's own states, at +2, +1 and 0, without the trapped one, the metastable (+1/0) lies 0.74 eV below the conduction-band bottom, (+2/0) lies 0.40 eV below the conduction-band bottom and the uncounted state at a charge of +1 misses being stable by 0.34 eV. A carrier in a wide orbital is counted from its band edge there, and moves with it from r²SCAN to HSE06. The energy of so spread an electron depends on the cell. At its one k-point, the perfect crystal's lowest empty level lies 0.05 eV above the conduction-band bottom. A rearranged cell's energy may include the 1.87 eV that the perfect supercell gains too.", "The remaining notes are on the crystal's structure and ground state.", "The ground state's band edges weren't searched for again with spin–orbit coupling, so its gap with that may be too wide."]}, "run_times": {"this_property": ["Our DFT code, r²SCAN single point (32 atoms, 16 k-points): 21 s on 4 vCPUs (AMD EPYC).", "Our DFT code, HSE06 single point with band energies (32 atoms, 24 k-points, bands at 2 k-points): 3.2 min on 32 vCPUs (Intel Xeon).", "Our DFT code, r²SCAN single point with band energies (32 atoms, 42 k-points, bands at 4 k-points): 27 s on 4 vCPUs (AMD EPYC 9R45).", "Our DFT code, r²SCAN DFPT Γ-point phonons, permittivity and Born charges with their ground state (32 atoms, 36 k-points, further k-points of its own for the field's response): 3.2 min on 16 vCPUs (Intel Xeon 6975P-C).", "pydefect, finite-size charge corrections, 16 runs: 4 to 31 s each on 4 vCPUs, summing to 2.6 min.", "Its runs, timed or not, include those on the perfect crystal, and any on an element, but not those behind its hull of competing phases."]}}